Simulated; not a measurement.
{"formula": "Ca2Ni3", "space_group": "Cmce", "property": "surface energy and work function", "of": {"face": "(0 1 0)", "termination": "Ca, with Ni at 0.70 Å beneath it as cut"}, "method": {"name": "r²SCAN on a slab", "program": "dft", "known_error": "In our r²SCAN tests, work functions were 0.2 eV too low on average and up to 0.7 (37 faces of 16 crystals), and five elements' mean surface energies within 21% of measurement; compounds' are untested."}, "notes": ["The slab has no spin, so any moment that Ni would take up at the face is left out.", "The surface stress is rough: in our test on one face of a metal, it went from 0.8 to 1.9 N/m with the mesh and the thickness.", "The cut breaks 32.8 Ca–Ni (3.00 to 3.39 Å) and 10.9 Ca–Ca (3.35 Å) bonds per nm², for the two new faces together.", "The slab is bare and stoichiometric. A learned potential (PET-OMat) chose its cut and starting positions, from which r²SCAN relaxed it. A reconstruction may have been missed, and no other thickness was tried."], "values": {"surface_energy_J_per_m2": 0.88, "work_function_eV": 2.7, "tensile_surface_stress_averaged_over_directions_N_per_m": 0.5, "outer_atoms_move_out_from_slab_middle_A": {"Ca": 0.02}}, "structure": {"cell": {"a": 4.913, "b": 9.686, "c": 7.449}, "sites": [["Ca", "8f", 0, 0.158, 0.4048], ["Ni", "4a", 0, 0, 0], ["Ni", "8e", 0.25, 0.4144, 0.25]], "relaxed_in": "r²SCAN", "starting_structure": "a calculated one, made by putting other elements into a structure from the Materials Project or the Crystallography Open Database and relaxing it with the learned potential PET-OMat", "slab": {"atoms": 30, "thickness_A": 14.5, "surface_cell": {"a": 4.91, "b": 7.45, "gamma": 90.0}}}, "ground_state": {"method": "r²SCAN", "program": "dft", "energy_above_hull_meV_per_atom": 9, "magnetic_order": "none"}, "run_times": {"this_property": ["The learned potential PET-OMat, first guess at the structure, which DFT may not use (10 atoms): 11 s on 4 vCPUs (AMD EPYC).", "The learned potential PET-OMat, screening and relaxations of candidate slabs, 3 runs (at most 112 atoms): from 50 s (1 face) to 4.2 min (13 faces) on 16 vCPUs (AMD EPYC), summing to 5.9 min.", "r²SCAN relaxation in a fixed cell, 5 runs (cell with vacuum): from 50 s (30 atoms, 40 k-points, 4 steps) to 3.0 min (60 atoms, 21 k-points, 4 steps) on 16 vCPUs (Intel Xeon), summing to 10 min.", "r²SCAN single point, 10 runs: from 19 s (10 atoms, 1,089 k-points) to 4.0 min (40 atoms, 70 k-points, cell with vacuum) on 16 vCPUs (Intel Xeon), summing to 16 min.", "Together these used 8.5 vCPU-hours.", "These runs were for 5 cuts of its faces together."]}}